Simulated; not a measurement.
{"pair": "Na–Hg", "atomic_numbers": [11, 80], "series": ["Short-range repulsion between Na and another atom", "Short-range repulsion between Hg and another atom"], "about": "The energy of two neutral atoms as they're pushed together, over that of the separate atoms in the same method. It sets how an ion scatters and slows in plasma etching, sputtering and implantation. Each value is that of the lowest electronic state found with the nuclei at rest. A real collision can be too fast to stay in that state, and can eject electrons, and in a solid the neighbours change the last few eV.", "method": "All-electron calculations in PySCF, spin-unrestricted, with scalar relativity (spin-free X2C), Gaussian nuclei, density fitting and no spin–orbit coupling. The basis is Dyall's uncontracted all-electron triple-zeta one, to which we added even-tempered diffuse functions, and d and f functions in its gaps. It has no counterpoise correction. Of the functionals, r²SCAN is the main one, and only ωB97M-V has a term for dispersion.", "search": "At each distance r²SCAN searched the spins and the numbers of filled σ, π, δ and φ orbitals, in the like double-zeta basis, with real orbitals and the symmetry C2v. It moved one electron at a time, tried the neighbouring distances' configurations and orbitals, and tried opposite spins on the two atoms. The other methods ranked up to twelve of its configurations within 2 eV of its lowest, in that basis. Its own lowest few and each of theirs were then run in the triple-zeta basis, where each method gives its lowest. They all start from r²SCAN's orbitals, so they can miss a state that it puts higher or lacks, as where Hartree–Fock would part the two spins further, or slide into another of the same symmetry. No solution's stability was tested, so one may be a saddle point, and too high. For each free atom, up to eight within 2 eV were run in every method. A d-block atom was also run from every high-spin filling of its s and d orbitals, and of their hybrids. Under about 100 eV, Hartree–Fock then made a like search of its own for the pair, and gives the lower of its two results. MP2 and CCSD(T) weren't run on that search's states.", "correlated_methods": "CCSD(T) is unrestricted MP2 in the triple-zeta basis, plus the difference between CCSD(T) and MP2 in the double-zeta one, without its highest empty orbitals. For the pair it's the lowest over the configurations that are lowest in r²SCAN, ωB97M-V or MP2. A run with an amplitude over 0.6 has broken down, and isn't counted, for the pair or for an atom. CCSD(T) also needs the same Hartree–Fock determinant in both bases. So under 100 eV it isn't given where a jump in the difference between their MP2 correlation energies suggests otherwise, as at about 0.2% of points. MP2 and CCSD(T) correlate the outer 19 of the 91 electrons, and are given only at distances where a gap still lies between those and the rest. In MP2 tests of four heavy pairs that freeze shallow shells, that raised the repulsion by up to 4% at 20 to 110 eV, and by up to 16% at a few eV.", "formulas": "ZBL, Kr–C and Molière aren't calculations of this pair. They're the general screened Coulomb formulas that simulators of sputtering and implantation use, with the last two on Firsov's screening length, as in SDTrimSP's manual (Mutzke et al., report IPP 2019-02).", "numerical_checks": "A sample of 89 pairs was searched again, about twice as widely. Atoms with open d shells are the hardest to search, and there is one such atom in 39 of those pairs, and two in 14. Of the sample's 1845 distances, the second search was over 0.05 eV lower at 5 (at worst by 0.08 eV, for Mg–La at 2.2 Å, or 4% of its energy of 2.11 eV), and the first at 4 (at worst by 0.12 eV, for Br–Zr at 2 Å, or 7.1% of its energy of -1.67 eV). At 24 test geometries of 12 pairs, a much finer grid, exact integrals on the same density, and dropping fewer nearly dependent functions each moved r²SCAN's repulsion by at most 0.004 eV, and at most 0.7%.", "lab_check": "This sort of pair hasn't been checked against measurements, which we have only for pairs of noble gases. Pairs of noble gases missed our check against 26 curves of 14 pairs, which were fitted to the scattering of fast beams between 1954 and 1974, and mostly come from one review (Leonas, Sov. Phys. Usp. 15, 266 (1973)). At the middles of those curves, from 0.4 to 78 eV, r²SCAN's closest approach is off by a mean 5.4% (the mark was 5%, the signed mean is +3.7% and the worst 13%), CCSD(T)'s by 5.4% and the ZBL formula's by 9.7%. In its changes between pairs, of a mean 0.61 Å, r²SCAN is off by 21% (the mark was a third), with the right sign in 219 of the 222 over 0.1 Å.", "free_atoms_in_r²SCAN": {"Na": {"spin": 1, "highest_filled_level_eV": -3.11}, "Hg": {"spin": 0, "highest_filled_level_eV": -7.01}}, "energies_eV": [{"distance_Å": 0.25, "r²SCAN": 8394.1, "LDA": 8381.1, "PBE0": 8391.7, "ωB97M-V": 8394.6, "Hartree–Fock": 8399.2, "ZBL": 9035.5, "Kr–C": 8414.7, "Molière": 8499.3}, {"distance_Å": 0.3, "r²SCAN": 5385.6, "LDA": 5375.0, "PBE0": 5383.7, "ωB97M-V": 5385.8, "Hartree–Fock": 5389.2, "ZBL": 5845.3, "Kr–C": 5440.1, "Molière": 5713.8}, {"distance_Å": 0.35, "r²SCAN": 3632.1, "LDA": 3622.6, "PBE0": 3630.6, "ωB97M-V": 3632.4, "Hartree–Fock": 3636.0, "ZBL": 3948.1, "Kr–C": 3664.5, "Molière": 4018.0}, {"distance_Å": 0.4, "r²SCAN": 2545.5, "LDA": 2537.1, "PBE0": 2544.4, "ωB97M-V": 2546.0, "Hartree–Fock": 2549.5, "ZBL": 2758.0, "Kr–C": 2547.6, "Molière": 2915.4}, {"distance_Å": 0.45, "r²SCAN": 1827.6, "LDA": 1820.5, "PBE0": 1826.7, "ωB97M-V": 1828.3, "Hartree–Fock": 1831.0, "ZBL": 1979.5, "Kr–C": 1816.7, "Molière": 2163.3}, {"distance_Å": 0.5, "r²SCAN": 1333.3, "LDA": 1327.2, "PBE0": 1332.5, "ωB97M-V": 1334.0, "Hartree–Fock": 1336.0, "MP2": 1336.6, "CCSD(T)": 1336.4, "ZBL": 1452.5, "Kr–C": 1323.1, "Molière": 1631.9}, {"distance_Å": 0.6, "r²SCAN": 744.4, "LDA": 739.3, "PBE0": 743.7, "ωB97M-V": 744.6, "Hartree–Fock": 746.9, "MP2": 747.0, "CCSD(T)": 746.8, "ZBL": 823.7, "Kr–C": 738.3, "Molière": 961.7}, {"distance_Å": 0.7, "r²SCAN": 440.1, "LDA": 436.1, "PBE0": 439.6, "ωB97M-V": 440.3, "Hartree–Fock": 442.1, "MP2": 442.6, "CCSD(T)": 442.4, "ZBL": 492.2, "Kr–C": 434.3, "Molière": 585.1}, {"distance_Å": 0.8, "r²SCAN": 272.8, "LDA": 269.7, "PBE0": 272.5, "ωB97M-V": 273.1, "Hartree–Fock": 274.3, "ZBL": 305.8, "Kr–C": 265.5, "Molière": 364.0}, {"distance_Å": 0.9, "r²SCAN": 174.8, "LDA": 172.3, "PBE0": 174.7, "ωB97M-V": 175.4, "Hartree–Fock": 176.4, "MP2": 176.5, "CCSD(T)": 176.6, "ZBL": 195.8, "Kr–C": 167.2, "Molière": 230.1}, {"distance_Å": 1.0, "r²SCAN": 114.3, "LDA": 112.3, "PBE0": 114.3, "ωB97M-V": 114.8, "Hartree–Fock": 115.7, "MP2": 115.7, "CCSD(T)": 115.8, "ZBL": 128.5, "Kr–C": 107.5, "Molière": 147.3}, {"distance_Å": 1.1, "r²SCAN": 75.43, "LDA": 73.63, "PBE0": 75.55, "ωB97M-V": 75.84, "Hartree–Fock": 76.44, "MP2": 76.51, "CCSD(T)": 76.56, "ZBL": 86.09, "Kr–C": 70.34, "Molière": 95.27}, {"distance_Å": 1.2, "r²SCAN": 49.74, "LDA": 48.2, "PBE0": 49.8, "ωB97M-V": 49.95, "Hartree–Fock": 51.1, "MP2": 50.37, "CCSD(T)": 50.35, "ZBL": 58.79, "Kr–C": 46.6, "Molière": 62.13}, {"distance_Å": 1.3, "r²SCAN": 33.14, "LDA": 31.96, "PBE0": 33.25, "ωB97M-V": 33.32, "Hartree–Fock": 34.2, "MP2": 33.43, "CCSD(T)": 33.49, "ZBL": 40.83, "Kr–C": 31.19, "Molière": 40.8}, {"distance_Å": 1.4, "r²SCAN": 22.37, "LDA": 21.39, "PBE0": 22.48, "ωB97M-V": 22.57, "Hartree–Fock": 23.26, "MP2": 22.53, "CCSD(T)": 22.59, "ZBL": 28.8, "Kr–C": 21.04, "Molière": 26.95}, {"distance_Å": 1.5, "r²SCAN": 15.3, "LDA": 14.5, "PBE0": 15.43, "ωB97M-V": 15.5, "Hartree–Fock": 16.13, "MP2": 15.43, "CCSD(T)": 15.49, "ZBL": 20.6, "Kr–C": 14.28, "Molière": 17.9}, {"distance_Å": 1.6, "r²SCAN": 10.59, "LDA": 9.915, "PBE0": 10.74, "ωB97M-V": 10.79, "Hartree–Fock": 11.38, "MP2": 10.71, "CCSD(T)": 10.77, "ZBL": 14.93, "Kr–C": 9.749, "Molière": 11.94}, {"distance_Å": 1.8, "r²SCAN": 5.182, "LDA": 4.681, "PBE0": 5.333, "ωB97M-V": 5.373, "Hartree–Fock": 5.928, "MP2": 5.302, "CCSD(T)": 5.359, "ZBL": 8.123, "Kr–C": 4.601, "Molière": 5.37}, {"distance_Å": 2.0, "r²SCAN": 2.529, "LDA": 2.145, "PBE0": 2.668, "ωB97M-V": 2.705, "Hartree–Fock": 3.213, "MP2": 2.661, "CCSD(T)": 2.709, "ZBL": 4.596, "Kr–C": 2.201, "Molière": 2.446}, {"distance_Å": 2.2, "r²SCAN": 1.176, "LDA": 0.876, "PBE0": 1.296, "ωB97M-V": 1.333, "Hartree–Fock": 1.782, "MP2": 1.32, "CCSD(T)": 1.352, "ZBL": 2.683, "Kr–C": 1.064, "Molière": 1.126}, {"distance_Å": 2.4, "r²SCAN": 0.477, "LDA": 0.241, "PBE0": 0.58, "ωB97M-V": 0.617, "Hartree–Fock": 1.003, "MP2": 0.63, "CCSD(T)": 0.645, "ZBL": 1.606, "Kr–C": 0.519, "Molière": 0.522}, {"distance_Å": 2.6, "r²SCAN": 0.123, "LDA": -0.067, "PBE0": 0.209, "ωB97M-V": 0.247, "Hartree–Fock": 0.574, "MP2": 0.278, "CCSD(T)": 0.28, "ZBL": 0.979, "Kr–C": 0.255, "Molière": 0.244}, {"distance_Å": 2.8, "r²SCAN": -0.048, "LDA": -0.202, "PBE0": 0.025, "ωB97M-V": 0.064, "Hartree–Fock": 0.336, "MP2": 0.103, "CCSD(T)": 0.096, "ZBL": 0.606, "Kr–C": 0.126, "Molière": 0.115}, {"distance_Å": 3.0, "r²SCAN": -0.122, "LDA": -0.248, "PBE0": -0.06, "ωB97M-V": -0.019, "Hartree–Fock": 0.205, "MP2": 0.017, "CCSD(T)": 0.008, "ZBL": 0.38, "Kr–C": 0.063, "Molière": 0.054}], "closest_approach": {"about": "The turning point of a head-on collision with that energy in the centre-of-mass frame, by interpolating each method's energies.", "values": [{"energy_eV": 1, "distance_Å": {"r²SCAN": 2.239, "LDA": 2.173, "PBE0": 2.268, "ωB97M-V": 2.277, "Hartree–Fock": 2.401, "MP2": 2.277, "CCSD(T)": 2.284, "ZBL": 2.591, "Kr–C": 2.217, "Molière": 2.231}, "formulas'_errors_in_%_of_r²SCAN's_distance": {"ZBL": 15.7, "Kr–C": -1.0, "Molière": -0.4}, "of_the_methods_but_Hartree–Fock": {"spread_in_%_of_r²SCAN's_distance": 4.9, "against_ZBL": "all stop the atoms closer together"}}, {"energy_eV": 3, "distance_Å": {"r²SCAN": 1.953, "LDA": 1.916, "PBE0": 1.966, "ωB97M-V": 1.97, "Hartree–Fock": 2.023, "MP2": 1.965, "CCSD(T)": 1.97, "ZBL": 2.158, "Kr–C": 1.916, "Molière": 1.948}, "formulas'_errors_in_%_of_r²SCAN's_distance": {"ZBL": 10.5, "Kr–C": -1.9, "Molière": -0.3}, "of_the_methods_but_Hartree–Fock": {"spread_in_%_of_r²SCAN's_distance": 2.8, "against_ZBL": "all stop the atoms closer together"}}, {"energy_eV": 10, "distance_Å": {"r²SCAN": 1.616, "LDA": 1.598, "PBE0": 1.62, "ωB97M-V": 1.621, "Hartree–Fock": 1.638, "MP2": 1.619, "CCSD(T)": 1.621, "ZBL": 1.73, "Kr–C": 1.593, "Molière": 1.644}, "formulas'_errors_in_%_of_r²SCAN's_distance": {"ZBL": 7.1, "Kr–C": -1.4, "Molière": 1.7}, "of_the_methods_but_Hartree–Fock": {"spread_in_%_of_r²SCAN's_distance": 1.5, "against_ZBL": "all stop the atoms closer together"}}, {"energy_eV": 30, "distance_Å": {"r²SCAN": 1.325, "LDA": 1.316, "PBE0": 1.326, "ωB97M-V": 1.327, "Hartree–Fock": 1.334, "MP2": 1.327, "CCSD(T)": 1.328, "ZBL": 1.388, "Kr–C": 1.31, "Molière": 1.374}, "formulas'_errors_in_%_of_r²SCAN's_distance": {"ZBL": 4.8, "Kr–C": -1.2, "Molière": 3.7}, "of_the_methods_but_Hartree–Fock": {"spread_in_%_of_r²SCAN's_distance": 0.9, "against_ZBL": "all stop the atoms closer together"}}, {"energy_eV": 100, "distance_Å": {"r²SCAN": 1.032, "LDA": 1.027, "PBE0": 1.032, "ωB97M-V": 1.033, "Hartree–Fock": 1.035, "MP2": 1.035, "CCSD(T)": 1.035, "ZBL": 1.062, "Kr–C": 1.017, "Molière": 1.089}, "formulas'_errors_in_%_of_r²SCAN's_distance": {"ZBL": 2.9, "Kr–C": -1.5, "Molière": 5.5}, "of_the_methods_but_Hartree–Fock": {"spread_in_%_of_r²SCAN's_distance": 0.8, "against_ZBL": "all stop the atoms closer together"}}, {"energy_eV": 300, "distance_Å": {"r²SCAN": 0.779, "LDA": 0.777, "PBE0": 0.779, "ωB97M-V": 0.78, "Hartree–Fock": 0.781, "MP2": 0.781, "CCSD(T)": 0.781, "ZBL": 0.804, "Kr–C": 0.775, "Molière": 0.842}, "formulas'_errors_in_%_of_r²SCAN's_distance": {"ZBL": 3.2, "Kr–C": -0.6, "Molière": 8.0}, "of_the_methods_but_Hartree–Fock": {"spread_in_%_of_r²SCAN's_distance": 0.5, "against_ZBL": "all stop the atoms closer together"}}, {"energy_eV": 1000, "distance_Å": {"r²SCAN": 0.548, "LDA": 0.547, "PBE0": 0.548, "ωB97M-V": 0.548, "Hartree–Fock": 0.548, "MP2": 0.548, "CCSD(T)": 0.548, "ZBL": 0.565, "Kr–C": 0.547, "Molière": 0.592}, "formulas'_errors_in_%_of_r²SCAN's_distance": {"ZBL": 3.0, "Kr–C": -0.2, "Molière": 8.1}, "of_the_methods_but_Hartree–Fock": {"spread_in_%_of_r²SCAN's_distance": 0.3, "against_ZBL": "all stop the atoms closer together"}}, {"energy_eV": 3000, "distance_Å": {"r²SCAN": 0.3764, "LDA": 0.3759, "PBE0": 0.3763, "ωB97M-V": 0.3764, "Hartree–Fock": 0.3766, "ZBL": 0.3879, "Kr–C": 0.377, "Molière": 0.3954}, "formulas'_errors_in_%_of_r²SCAN's_distance": {"ZBL": 3.1, "Kr–C": 0.2, "Molière": 5.1}, "of_the_methods_but_Hartree–Fock": {"spread_in_%_of_r²SCAN's_distance": 0.1, "against_ZBL": "all stop the atoms closer together"}}]}, "momentum_transfer_cross_section": {"about": "The classical scattering integral of 1 − cos θ over the impact area, at that energy in the centre-of-mass frame, by our own quadrature. A calculated curve counts only where it's positive, so the pair's attraction is left out. The nuclear stopping is the energy that the moving atom loses to one at rest, integrated over the impact area, and so is that area times half its loss in a head-on collision. It's for the elements' mean masses, and leaves out electronic stopping.", "values": [{"energy_eV": 100, "area_Å²": {"r²SCAN": 3.92, "LDA": 3.88, "PBE0": 3.92, "ωB97M-V": 3.92, "Hartree–Fock": 3.94, "MP2": 3.93, "CCSD(T)": 3.93, "ZBL": 4.17, "Kr–C": 3.81, "Molière": 4.3}, "formulas'_errors_in_%_of_r²SCAN's_area": {"ZBL": 6.6, "Kr–C": -2.8, "Molière": 9.9}, "nuclear_stopping": {"Na on Hg": {"energy_in_the_laboratory_eV": 111, "eV_Å²": {"r²SCAN": 80.5, "ZBL": 85.8}}, "Hg on Na": {"energy_in_the_laboratory_eV": 973, "eV_Å²": {"r²SCAN": 703.0, "ZBL": 749.0}}}}, {"energy_eV": 300, "area_Å²": {"r²SCAN": 2.33, "LDA": 2.31, "PBE0": 2.33, "ωB97M-V": 2.33, "Hartree–Fock": 2.34, "MP2": 2.34, "CCSD(T)": 2.34, "ZBL": 2.46, "Kr–C": 2.28, "Molière": 2.67}, "formulas'_errors_in_%_of_r²SCAN's_area": {"ZBL": 5.7, "Kr–C": -2.1, "Molière": 14.5}, "nuclear_stopping": {"Na on Hg": {"energy_in_the_laboratory_eV": 334, "eV_Å²": {"r²SCAN": 144.0, "ZBL": 152.0}}, "Hg on Na": {"energy_in_the_laboratory_eV": 2918, "eV_Å²": {"r²SCAN": 1250.0, "ZBL": 1330.0}}}}, {"energy_eV": 1000, "area_Å²": {"r²SCAN": 1.19, "LDA": 1.19, "PBE0": 1.19, "ωB97M-V": 1.19, "Hartree–Fock": 1.19, "MP2": 1.19, "CCSD(T)": 1.19, "ZBL": 1.27, "Kr–C": 1.18, "Molière": 1.4}, "formulas'_errors_in_%_of_r²SCAN's_area": {"ZBL": 6.3, "Kr–C": -0.6, "Molière": 17.8}, "nuclear_stopping": {"Na on Hg": {"energy_in_the_laboratory_eV": 1115, "eV_Å²": {"r²SCAN": 245.0, "ZBL": 260.0}}, "Hg on Na": {"energy_in_the_laboratory_eV": 9725, "eV_Å²": {"r²SCAN": 2140.0, "ZBL": 2270.0}}}}, {"energy_eV": 3000, "area_Å²": {"r²SCAN": 0.592, "LDA": 0.59, "PBE0": 0.592, "ωB97M-V": 0.592, "Hartree–Fock": 0.593, "ZBL": 0.627, "Kr–C": 0.591, "Molière": 0.675}, "formulas'_errors_in_%_of_r²SCAN's_area": {"ZBL": 5.9, "Kr–C": -0.2, "Molière": 14.0}, "nuclear_stopping": {"Na on Hg": {"energy_in_the_laboratory_eV": 3344, "eV_Å²": {"r²SCAN": 365.0, "ZBL": 387.0}}, "Hg on Na": {"energy_in_the_laboratory_eV": 29176, "eV_Å²": {"r²SCAN": 3190.0, "ZBL": 3370.0}}}}]}, "electronic_states": {"about": "In r²SCAN. The screening is the energy as a share of the bare nuclei's repulsion. The spin is the excess of electrons with one spin over those with the other, or 2S. Where S² is well over S(S + 1), the determinant mixes several spin states, and its spin needn't be the true ground state's. Other methods' spins are given where their lowest configuration's differs. A dipole is positive if the second atom's end is. The next configuration's energy is over the lowest's, and is given only where one that was run lies within 1 eV. It has to differ in its numbers of σ, π, δ or φ electrons, or of doubly filled orbitals.", "values": [{"distance_Å": 0.25, "screening": 0.166, "electrons": "33 σ, 38 π, 16 δ, 4 φ", "spin": 3, "S²": 3.75, "highest_filled_level_eV": -2.72, "dipole_D": -3.97, "next_configuration_eV": 0.49, "starts_tried": 18}, {"distance_Å": 0.3, "screening": 0.128, "electrons": "33 σ, 38 π, 16 δ, 4 φ", "spin": 3, "S²": 3.75, "highest_filled_level_eV": -2.6, "dipole_D": -3.88, "next_configuration_eV": 0.47, "starts_tried": 14}, {"distance_Å": 0.35, "screening": 0.1, "electrons": "33 σ, 38 π, 16 δ, 4 φ", "spin": 3, "S²": 3.76, "highest_filled_level_eV": -3.64, "dipole_D": -1.39, "next_configuration_eV": 0.38, "starts_tried": 11}, {"distance_Å": 0.4, "screening": 0.0804, "electrons": "33 σ, 38 π, 16 δ, 4 φ", "spin": 3, "S²": 3.76, "highest_filled_level_eV": -4.98, "dipole_D": -1.48, "next_configuration_eV": 0.84, "starts_tried": 11}, {"distance_Å": 0.45, "screening": 0.0649, "electrons": "33 σ, 38 π, 16 δ, 4 φ", "spin": 3, "S²": 3.76, "highest_filled_level_eV": -5.42, "dipole_D": -0.34, "starts_tried": 11}, {"distance_Å": 0.5, "screening": 0.0526, "electrons": "33 σ, 38 π, 16 δ, 4 φ", "spin": 3, "S²": 3.76, "highest_filled_level_eV": -6.14, "dipole_D": 0.9, "starts_tried": 11}, {"distance_Å": 0.6, "screening": 0.0352, "electrons": "32 σ, 39 π, 16 δ, 4 φ", "spin": 1, "S²": 0.76, "highest_filled_level_eV": -6.0, "dipole_D": -0.54, "starts_tried": 11}, {"distance_Å": 0.7, "screening": 0.0243, "electrons": "32 σ, 39 π, 16 δ, 4 φ", "spin": 1, "S²": 0.76, "highest_filled_level_eV": -4.73, "dipole_D": -0.89, "spin_in_other_methods": {"Hartree–Fock": 3}, "next_configuration_eV": 0.26, "starts_tried": 9}, {"distance_Å": 0.8, "screening": 0.0172, "electrons": "33 σ, 38 π, 16 δ, 4 φ", "spin": 3, "S²": 3.75, "highest_filled_level_eV": -4.21, "dipole_D": 1.98, "spin_in_other_methods": {"LDA": 1, "ωB97M-V": 1}, "next_configuration_eV": 0.21, "starts_tried": 11}, {"distance_Å": 0.9, "screening": 0.0124, "electrons": "33 σ, 38 π, 16 δ, 4 φ", "spin": 3, "S²": 3.76, "highest_filled_level_eV": -4.25, "dipole_D": 0.46, "next_configuration_eV": 0.64, "starts_tried": 12}, {"distance_Å": 1.0, "screening": 0.00902, "electrons": "33 σ, 38 π, 16 δ, 4 φ", "spin": 3, "S²": 3.76, "highest_filled_level_eV": -4.17, "dipole_D": -4.38, "next_configuration_eV": 0.68, "starts_tried": 14}, {"distance_Å": 1.1, "screening": 0.00655, "electrons": "33 σ, 38 π, 16 δ, 4 φ", "spin": 3, "S²": 3.76, "highest_filled_level_eV": -3.9, "dipole_D": -3.42, "spin_in_other_methods": {"LDA": 1}, "next_configuration_eV": 0.08, "starts_tried": 14}, {"distance_Å": 1.2, "screening": 0.00471, "electrons": "34 σ, 37 π, 16 δ, 4 φ", "spin": 1, "S²": 0.79, "highest_filled_level_eV": -3.34, "dipole_D": -3.8, "next_configuration_eV": 0.22, "starts_tried": 12}, {"distance_Å": 1.3, "screening": 0.0034, "electrons": "34 σ, 37 π, 16 δ, 4 φ", "spin": 1, "S²": 0.76, "highest_filled_level_eV": -2.98, "dipole_D": -4.02, "next_configuration_eV": 0.04, "starts_tried": 11}, {"distance_Å": 1.4, "screening": 0.00247, "electrons": "35 σ, 36 π, 16 δ, 4 φ", "spin": 1, "S²": 0.75, "highest_filled_level_eV": -2.97, "dipole_D": 0.53, "next_configuration_eV": 0.07, "starts_tried": 7}, {"distance_Å": 1.5, "screening": 0.00181, "electrons": "35 σ, 36 π, 16 δ, 4 φ", "spin": 1, "S²": 0.75, "highest_filled_level_eV": -2.89, "dipole_D": 0.84, "next_configuration_eV": 0.15, "starts_tried": 6}, {"distance_Å": 1.6, "screening": 0.00134, "electrons": "35 σ, 36 π, 16 δ, 4 φ", "spin": 1, "S²": 0.75, "highest_filled_level_eV": -2.84, "dipole_D": 0.99, "next_configuration_eV": 0.21, "starts_tried": 6}, {"distance_Å": 1.8, "screening": 0.000736, "electrons": "35 σ, 36 π, 16 δ, 4 φ", "spin": 1, "S²": 0.75, "highest_filled_level_eV": -2.81, "dipole_D": 0.94, "next_configuration_eV": 0.34, "starts_tried": 6}, {"distance_Å": 2.0, "screening": 0.000399, "electrons": "35 σ, 36 π, 16 δ, 4 φ", "spin": 1, "S²": 0.75, "highest_filled_level_eV": -2.81, "dipole_D": 0.63, "next_configuration_eV": 0.48, "starts_tried": 6}, {"distance_Å": 2.2, "screening": 0.000204, "electrons": "35 σ, 36 π, 16 δ, 4 φ", "spin": 1, "S²": 0.75, "highest_filled_level_eV": -2.85, "dipole_D": 0.26, "next_configuration_eV": 0.65, "starts_tried": 6}, {"distance_Å": 2.4, "screening": 9.04e-05, "electrons": "35 σ, 36 π, 16 δ, 4 φ", "spin": 1, "S²": 0.75, "highest_filled_level_eV": -2.89, "dipole_D": -0.07, "next_configuration_eV": 0.81, "starts_tried": 6}, {"distance_Å": 2.6, "screening": 2.52e-05, "electrons": "35 σ, 36 π, 16 δ, 4 φ", "spin": 1, "S²": 0.75, "highest_filled_level_eV": -2.94, "dipole_D": -0.34, "next_configuration_eV": 0.97, "starts_tried": 6}, {"distance_Å": 2.8, "screening": -1.06e-05, "electrons": "35 σ, 36 π, 16 δ, 4 φ", "spin": 1, "S²": 0.75, "highest_filled_level_eV": -2.98, "dipole_D": -0.53, "starts_tried": 6}, {"distance_Å": 3.0, "screening": -2.89e-05, "electrons": "35 σ, 36 π, 16 δ, 4 φ", "spin": 1, "S²": 0.75, "highest_filled_level_eV": -3.03, "dipole_D": -0.68, "starts_tried": 6}]}, "convergence_with_the_basis": [{"distance_Å": 0.4, "r²SCAN_eV": {"double_zeta": 2572.7, "triple_zeta": 2545.5, "quadruple_zeta": 2542.5}, "triple_over_quadruple_in_%": 0.1}, {"distance_Å": 0.8, "r²SCAN_eV": {"double_zeta": 276.3, "triple_zeta": 272.8, "quadruple_zeta": 272.1}, "triple_over_quadruple_in_%": 0.2}, {"distance_Å": 1.3, "r²SCAN_eV": {"double_zeta": 33.47, "triple_zeta": 33.14, "quadruple_zeta": 33.09}, "triple_over_quadruple_in_%": 0.2}, {"distance_Å": 2.0, "r²SCAN_eV": {"double_zeta": 2.558, "triple_zeta": 2.529, "quadruple_zeta": 2.523}, "triple_over_quadruple_in_%": 0.2}], "against_VASP": {"about": "How close VASP's PAW files can come. These are other runs than those above: r²SCAN without spin and with Fermi smearing of 0.3 eV, for the pair and its atoms, so that both codes treat spin and occupations alike. The values are free energies. VASP had its PBE-made files, a cubic box of 11 Å and the stated cutoff. Its error is against PySCF with all electrons, and includes those of its frozen cores, its overlapping spheres, its cutoff and its box, and that of PySCF's basis. The box's reached 3.5% in tests with Cs, at 3 eV. VASP's error is given as a percentage only where the all-electron repulsion is over 3 eV. A null is a run that didn't converge or finish, as VASP's may not where its spheres overlap far.", "values": [{"distance_Å": 0.9, "all_electrons_eV": 175.1, "VASP_eV": {"Na and Hg at 400 eV": 14.63, "Na_pv and Hg at 400 eV": 137.7, "Na_sv_GW and Hg_sv_GW at 900 eV": 221.9}, "error_in_%": {"Na and Hg at 400 eV": -91.6, "Na_pv and Hg at 400 eV": -21.4, "Na_sv_GW and Hg_sv_GW at 900 eV": 26.7}}, {"distance_Å": 1.0, "all_electrons_eV": 114.9, "VASP_eV": {"Na and Hg at 400 eV": 13.28, "Na_pv and Hg at 400 eV": 87.96, "Na_sv_GW and Hg_sv_GW at 900 eV": 135.9}, "error_in_%": {"Na and Hg at 400 eV": -88.4, "Na_pv and Hg at 400 eV": -23.4, "Na_sv_GW and Hg_sv_GW at 900 eV": 18.3}}, {"distance_Å": 1.1, "all_electrons_eV": 75.37, "VASP_eV": {"Na and Hg at 400 eV": 13.6, "Na_pv and Hg at 400 eV": 57.32, "Na_sv_GW and Hg_sv_GW at 900 eV": 84.05}, "error_in_%": {"Na and Hg at 400 eV": -82.0, "Na_pv and Hg at 400 eV": -23.9, "Na_sv_GW and Hg_sv_GW at 900 eV": 11.5}}, {"distance_Å": 1.2, "all_electrons_eV": 49.47, "VASP_eV": {"Na and Hg at 400 eV": 14.04, "Na_pv and Hg at 400 eV": 38.31, "Na_sv_GW and Hg_sv_GW at 900 eV": 52.86}, "error_in_%": {"Na and Hg at 400 eV": -71.6, "Na_pv and Hg at 400 eV": -22.6, "Na_sv_GW and Hg_sv_GW at 900 eV": 6.9}}, {"distance_Å": 1.3, "all_electrons_eV": 32.81, "VASP_eV": {"Na and Hg at 400 eV": 13.68, "Na_pv and Hg at 400 eV": 26.36, "Na_sv_GW and Hg_sv_GW at 900 eV": 34.18}, "error_in_%": {"Na and Hg at 400 eV": -58.3, "Na_pv and Hg at 400 eV": -19.7, "Na_sv_GW and Hg_sv_GW at 900 eV": 4.2}}, {"distance_Å": 1.4, "all_electrons_eV": 22.06, "VASP_eV": {"Na and Hg at 400 eV": 12.37, "Na_pv and Hg at 400 eV": 18.66, "Na_sv_GW and Hg_sv_GW at 900 eV": 22.77}, "error_in_%": {"Na and Hg at 400 eV": -43.9, "Na_pv and Hg at 400 eV": -15.4, "Na_sv_GW and Hg_sv_GW at 900 eV": 3.2}}, {"distance_Å": 1.5, "all_electrons_eV": 15.02, "VASP_eV": {"Na and Hg at 400 eV": 10.44, "Na_pv and Hg at 400 eV": 13.48, "Na_sv_GW and Hg_sv_GW at 900 eV": 15.57}, "error_in_%": {"Na and Hg at 400 eV": -30.5, "Na_pv and Hg at 400 eV": -10.3, "Na_sv_GW and Hg_sv_GW at 900 eV": 3.7}}, {"distance_Å": 1.6, "all_electrons_eV": 10.34, "VASP_eV": {"Na and Hg at 400 eV": 8.326, "Na_pv and Hg at 400 eV": 9.809, "Na_sv_GW and Hg_sv_GW at 900 eV": 10.81}, "error_in_%": {"Na and Hg at 400 eV": -19.5, "Na_pv and Hg at 400 eV": -5.1, "Na_sv_GW and Hg_sv_GW at 900 eV": 4.6}}, {"distance_Å": 1.8, "all_electrons_eV": 4.978, "VASP_eV": {"Na and Hg at 400 eV": 4.656, "Na_pv and Hg at 400 eV": 5.056, "Na_sv_GW and Hg_sv_GW at 900 eV": 5.265}, "error_in_%": {"Na and Hg at 400 eV": -6.5, "Na_pv and Hg at 400 eV": 1.6, "Na_sv_GW and Hg_sv_GW at 900 eV": 5.8}}, {"distance_Å": 2.0, "all_electrons_eV": 2.372, "VASP_eV": {"Na and Hg at 400 eV": 2.319, "Na_pv and Hg at 400 eV": 2.451, "Na_sv_GW and Hg_sv_GW at 900 eV": 2.521}}, {"distance_Å": 2.2, "all_electrons_eV": 1.058, "VASP_eV": {"Na and Hg at 400 eV": 1.05, "Na_pv and Hg at 400 eV": 1.108, "Na_sv_GW and Hg_sv_GW at 900 eV": 1.141}}]}, "run_times": ["a free atom's levels in PySCF, in r²SCAN and then Hartree–Fock, to choose its frozen core, 2 runs (1 atoms): 3 to 8 s each on 16 vCPUs (AMD EPYC).", "all-electron runs of a free atom in PySCF: a search of its configurations in r²SCAN, and then LDA, PBE0, ωB97M-V, Hartree–Fock, MP2 and CCSD(T), 2 runs (1 atoms): 10 to 48 s each on 16 vCPUs (Intel Xeon).", "all-electron runs of the pair at each distance in PySCF: a search of its configurations in r²SCAN, and then LDA, PBE0, ωB97M-V, Hartree–Fock, MP2 and CCSD(T) (2 atoms): 2,385 s on 32 vCPUs (AMD EPYC).", "a search of the pair's configurations, in all-electron Hartree–Fock in PySCF (2 atoms): 1,161 s on 16 vCPUs (AMD EPYC).", "all-electron r²SCAN single points without spin in PySCF, of the pair and its atoms (2 atoms): 135 s on 16 vCPUs (AMD EPYC)."]}